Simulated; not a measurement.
{"formula": "CaMgPdAg", "space_group": "F-43m", "property": "orbital make-up of the electronic states", "method": {"name": "r²SCAN, with Löwdin's projections of the states", "program": "our DFT code", "known_error": "In our tests on 61 crystals, our DFT code and VASP agreed within 0.05 eV on a centre and 1 point on a share nine times in ten, but another choice of orbitals often changes a share by 10 to 60% of itself, and typically moves a centre by 0.1 eV, or by 0.3 for an early metal's d and 0.7 for a metal's p."}, "notes": ["Our DFT code projects the states on free atoms' orbitals, made orthogonal by Löwdin's method, and our own script averages over energy, so counts and shares are approximate.", "A shell's centre is the mean energy of the middle 80% of its filled states, over all its element's atoms, and its marks are the means around their 10% and 90% points. Its count includes its share of the bonds, so a formally empty shell has one too.", "Energies are from the Fermi level, and states are counted down to −12 eV. A shell may have gaps between its marks, so its centre is a mean and needn't be a level. Weight in a distant band can pull a mark far out, and the centre too.", "Densities of states are of both spins, and are converged to about 5%, except beside narrow peaks and in dips. Those at the Fermi level are averaged over about 0.1 eV, so beside a steep edge they take in its tail.", "The empty d shell of Ca is projected on for the shares, and not for the counts.", "The d shell of Ca is wide enough to take in part of the neighbours' states, so its weight at the Fermi level can be too high."], "caution": "Some of these results are doubtful; see the notes after them.", "structure": {"cell": {"a": 6.85}, "sites": [["Ca", "4a", 0, 0, 0], ["Mg", "4b", 0.5, 0.5, 0.5], ["Pd", "4c", 0.25, 0.25, 0.25], ["Ag", "4d", 0.75, 0.75, 0.75]], "relaxed_in": "r²SCAN", "starting_structure": "a calculated one from the Alexandria database"}, "values": {"filled_shells": {"Pd 4d": {"electrons_per_atom": 9.7, "centre_eV": -2.77, "lower_mark_eV": -3.5, "upper_mark_eV": -2.2}, "Ag 4d": {"electrons_per_atom": 9.9, "centre_eV": -5.26, "lower_mark_eV": -5.5, "upper_mark_eV": -4.8}}, "states_at_the_fermi_level_per_eV_per_atom": 0.38, "mean_states_per_eV_per_atom_in_ranges_from_the_fermi_level": {"−1.5 to 0 eV": 0.35, "−0.3 to 0 eV": 0.36, "0 to 0.3 eV": 0.43, "0 to 1.5 eV": 0.45}, "shares_at_the_fermi_level_percent": {"Ca 3d": 27, "Pd 4d": 9, "Ag 4d": 2, "the rest": 61}, "states_at_the_fermi_level_per_eV_per_atom_of_its_element": {"Ca 3d": 0.41, "Pd 4d": 0.14, "Ag 4d": 0.029}}, "ground_state": {"method": "r²SCAN", "program": "our DFT code", "energy_above_hull_meV_per_atom": 101, "magnetic_order": "none"}, "notes_on_the_results": {"notes": ["Within 1.5 eV of the Fermi level the density of states, per eV and atom and averaged over about 0.1 eV, is highest (0.47) at the upper end of that range. Within 1.5 eV of the Fermi level it is lowest (0.33) at −1.25 eV.", "The rest of the states lies in shells that aren't named, such as most elements' outer s, or in no orbital, as between the atoms. At the Fermi level it is so large that the named shells are a poor description. Most metals' empty p shells aren't projected on, so their neighbours' counts and shares take in part of that weight."]}, "run_times": {"this_property": ["Our DFT code, r²SCAN single point with density of states, 2 runs (4 atoms, 9×9×9 k-mesh, 17×17×17 k-mesh for the density of states): 29 to 30 s each on 4 vCPUs (Intel Xeon).", "Of these, the runs added for the analysis of the shells (methods run: r²SCAN) used 1.9 vCPU-minutes.", "Of these, the runs added for the analysis of the Fermi level (methods run: r²SCAN) used 2.0 vCPU-minutes.", "A calculation may also rest on runs that weren't added for it."]}}